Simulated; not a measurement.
{"formula": "La2Pt6SnB", "space_group": "R-3m", "property": "electric field gradients and quadrupole couplings", "method": {"name": "r²SCAN", "program": "dft", "known_error": "These runs use's own PAW data, which differ from the ground state's."}, "notes": ["The gradients are for atoms at rest. Vzz is the tensor's principal value of largest size. A coupling is the size of eQVzz/h, for the isotope's tabulated quadrupole moment Q (Stone, IAEA, INDC(NDS)-0833, 2021).", "Spin–orbit coupling is left out, which can move the gradients at and beside Pt and Sn. In our tests it moved some heavy elements' by next to nothing, and Bi's in Bi₂Se₃ by over half.", "We haven't compared a gradient at Pt with measurement, so the known error doesn't cover it."], "caution": "Some of these results are doubtful; see the notes after them.", "structure": {"cell": {"a": 5.803, "c": 19.97}, "sites": [["La", "6c", 0, 0, 0.2761], ["Pt", "18h", 0.1626, 0.8374, 0.1062], ["Sn", "3a", 0, 0, 0], ["B", "3b", 0, 0, 0.5]], "relaxed_in": "r²SCAN", "starting_structure": "a calculated one from the Alexandria database"}, "values": {"sites": {"La": {"Vzz_1e21_V_per_m2": 7.51, "asymmetry": 0.0, "isotope": "139La", "quadrupole_coupling_size_MHz": 37.4, "highest_NQR_line_MHz": 8.02}, "Pt": {"Vzz_1e21_V_per_m2": -14.0, "asymmetry": 0.96, "Vzz_axis": "at 14° to its shortest bond (to B)"}, "Sn": {"Vzz_1e21_V_per_m2": -11.9, "asymmetry": 0.0}, "B": {"Vzz_1e21_V_per_m2": -0.04, "asymmetry": 0.0, "isotope": "11B", "quadrupole_coupling_size_MHz": 0.042, "highest_NQR_line_MHz": 0.021}}}, "ground_state": {"method": "r²SCAN", "program": "dft", "energy_above_hull_meV_per_atom": 61, "magnetic_order": "none"}, "notes_on_the_results": {"notes": ["By Löwdin's projections in the DFT code, Pt's d orbitals hold 8.97 electrons, and dxy + dx²−y² − (dxz + dyz)/2 − dz² is +0.21, with z along the axis of Vzz. These counts move charge from anions to cations, so they compare only between sites with like neighbours, and to about 0.03 electron. A positive imbalance makes Vzz more positive, but uneven p orbitals, which aren't counted, often outweigh it.", "The gradient at Pt is what is left of large parts that cancel.", "At La, Sn and B, a coarser mesh of k-points may change the gradient by up to a quarter, or by 0.04 × 10²¹ V/m² where it is small.", "Where the asymmetry is near 1, Vzz's sign and axis say little."]}, "run_times": {"this_property": ["r²SCAN single point with electric field gradients (10 atoms, 1,960 k-points): 2.7 min on 4 vCPUs (Intel Xeon).", "r²SCAN single point with electric field gradients on a coarser k-mesh as a check (10 atoms, 11×11×11 k-mesh): 64 s on 4 vCPUs (Intel Xeon).", "r²SCAN single point (10 atoms, 675 k-points): 31 s on 4 vCPUs (AMD EPYC).", "Together these used 17 vCPU-minutes."]}}